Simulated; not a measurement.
{"formula": "RuSi", "space_group": "Pm-3m", "property": "dilute substitutional solute", "of": {"solute": "Ti"}, "method": {"name": "r²SCAN supercell, relaxed in a fixed cell and corrected for its strain", "program": "dft", "known_error": "In pure non-magnetic metals, plain r²SCAN missed 22 measured heats of solution by 0.13 eV on average and up to 0.5, 32 changes of volume by 0.6 Å³ and up to 3.8, with transition metals' the worst, and 18 bindings with a vacancy by 0.07 eV and up to 0.2, and all three heats at saturation were 0.3 to 0.7 eV too high; no compound was checked."}, "notes": ["One atom of Ti took the place of one of Si or Ru in a supercell of 64 atoms that repeats every 10.1 Å, and the atoms were relaxed in the fixed cell. Each of two unlike sites was calculated.", "The remaining notes are on the crystal's structure and ground state.", "A real form can lie above another if it is made at high pressure or temperature. DFT can also misrank two forms, as r²SCAN puts rutile above anatase, and hcp Co above bcc."], "caution": "Some of these results are doubtful; see the notes after them.", "structure": {"cell": {"a": 2.913}, "sites": [["Ru", "1a", 0, 0, 0], ["Si", "1b", 0.5, 0.5, 0.5]], "relaxed_in": "r²SCAN", "starting_structure": "a calculated one from the Materials Project"}, "values": {"replaces": "Si", "heat_of_solution_from_its_element_eV": -2.38, "chemical_potential_of_the_replaced_atom_for_that_heat_from_its_element_eV": -1.3, "heat_of_solution_at_saturation_eV": 0.19, "change_of_volume_Å3_per_solute_atom": 3.3, "strongest_binding_with_a_neighbouring_vacancy_that_is_not_rare_at_that_chemical_potential_eV": null}, "ground_state": {"method": "r²SCAN", "program": "dft", "energy_above_hull_meV_per_atom": 10, "magnetic_order": "none"}, "notes_on_the_results": {"notes": ["With a lone vacancy of Si, a check fails. It seems to shift the Fermi level of so small a supercell, which can make its energy far too high. So any figure below for the binding energy is only as calculated, and doesn't count as a value.", "Its heat of solution on Si is −2.38 eV, counted from ω-Ti (space group P6/mmm, lower in r²SCAN than its usual form), so dissolving it gives off heat. That is for the growth of the host that favours the solute most, with a chemical potential, counted from the element at 0 K, of −1.30 eV for Si, in equilibrium with elemental Ru. The heat would be 0.68 eV on Ru, in the growth that favours each. So those differences needn't be site preferences. The Ti prefers the site of Si to that of Ru by 3.84 eV where the host is grown poorest in Si, and the site of Si to that of Ru by 2.28 eV where it is poorest in Ru. At saturation the heat on Si is 0.19 eV, with chemical potentials, counted from the elements at 0 K, of −1.79 eV for Ti and −0.52 eV for Si, in equilibrium with solid Ru₂TiSi from the Materials Project. The higher the heat at saturation, the less dissolves.", "With the Ti on Si, relaxing moves the nearest atoms: 8 Ru by 0.04 Å outwards; 6 Si by 0.02 Å inwards. The Ti stays on the site, and as nearest neighbours has 8 Ru at 2.57 Å and 6 Si at 2.90 Å. By the cell's stress and the host's bulk modulus, each atom of Ti would swell the crystal by 3.3 Å³, or 27% of a mean atom's volume. The Ti has next to no moment.", "On Ru the Ti would change the volume by +3.8 Å³, has a moment of 0.95 μB, and has 8 Si at 2.56 Å and 6 Ru at 2.93 Å.", "Its binding energy with a vacancy of Si at 2.91 Å is −0.39 eV, so they repel. There the Ti, which is on Si, moves 0.05 Å towards the empty site. With other neighbours it is 0.27 eV for Ru at 2.52 Å. Each is counted from the solute and the vacancy in cells of their own, with every cell corrected for its strain. A lone vacancy takes −0.85 eV on Si and 2.07 eV on Ru, in the growth for which the heat of solution is given. A kind that takes over 0.3 eV more than the cheapest is rare, and its binding doesn't count.", "No site between the atoms was calculated. Each cell was relaxed again after the Ti, or a lone vacancy's neighbour, had been pushed 0.3 Å off its place, so that no symmetry could hold it. That gained no more than 0.02 eV. A lower form may still have been missed. Zero-point motion and the entropy of vibrations are left out.", "The remaining notes are on the crystal's structure and ground state.", "The crystal lies 10 meV per atom above another structure of this formula, one from the Materials Project in space group P2_13."]}, "run_times": {"this_property": ["Choice of a supercell: 3 s on 16 vCPUs (AMD EPYC).", "r²SCAN single point, 3 runs (2 atoms, 6,912 k-points): 5 to 6 s each on 4 vCPUs (AMD EPYC), summing to 16 s.", "r²SCAN single point, 14 runs: from 19 s (64 atoms, 3×3×3 k-mesh, spin-polarised) to 2.5 min (63 atoms, 6×6×6 k-mesh) on 16 vCPUs (AMD EPYC), summing to 13 min.", "r²SCAN relaxation in a fixed cell, 19 runs (3×3×3 k-mesh): from 16 s (64 atoms, 4 steps) to 4.2 min (64 atoms, spin-polarised, 5 steps) on 16 vCPUs (AMD EPYC), summing to 18 min.", "Together these used 8.4 vCPU-hours.", "Its runs, timed or not, include those on the perfect crystal, but not any shared ones behind its elements' energies and its competing phases."]}}